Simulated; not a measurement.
{"formula": "TiCoIn", "space_group": "P-62m", "property": "optical response and colour of a metal", "method": {"name": "r²SCAN", "program": "dft", "known_error": "In our tests on 21 metals, its reflectance near 633 nm missed the measured one by 4 percentage points in the median, but by 19 to 28 in copper, TiN and AuAl₂, and in an earlier test by 38 in VN."}, "notes": ["The spectrum is that of independent particles, without local fields or spin–orbit coupling. The free electrons' damping isn't calculated, but taken as 0.1 eV. The transitions between bands are smeared by 0.1 eV, and their lifetimes, which would smooth peaks and dips, are left out.", "A reflectance is a flat surface's at normal incidence, and the colour is that of its mirror reflection in daylight. They and ε are means over polarisations. The film is free-standing and has that mean ε, and the sunlight is AM1.5G. The sphere is far smaller than the wavelength, and a value for a range is a mean over photon energy.", "These are the figures of the magnetic order that is given, and can change much with that order. The plasma energy and colour can be far off if the moments are false.", "The lowest plasmon is taken as the first energy at which ε₁ rises through zero with an ε₂ under 2, or under 5 if that zero is sharp. The strongest peak of energy loss can lie far higher. Over 8 eV ε₁ often grazes zero, so the plasmon can be many eV wide, and another zero could have counted. Its energy hasn't been tested against measurement.", "The remaining notes are on the crystal's structure and ground state.", "r²SCAN puts the magnetic metals Cr, Fe and Co too low in energy beside many of their compounds, so one that has been made can seem unstable, most of all where that element is among its competing phases.", "r²SCAN can give a metal moments that are too large, or that the real one lacks, and can choose the wrong order."], "caution": "The crystal's structure or ground state is in some doubt; see the notes after the results.", "values": {"unscreened_plasma_energy_of_free_electrons_eV": 1.78, "least_unscreened_plasma_energy_over_polarisations_eV": 1.39, "polarisation_of_plasmon_and_onset": "along c", "lowest_plasmon_eV": 13.66, "interband_onset_eV": null, "reflectance_percent": {"450 nm": 58, "550 nm": 58, "633 nm": 58, "650 nm": 58}, "permittivity_at_633_nm": {"ε1": 3.7, "ε2": 30}, "interband_ε2": {"0.5 eV": 26, "0.75 eV": 25, "1 eV": 28, "1.25 eV": 31, "1.5 eV": 37, "2 eV": 30, "3 eV": 16, "5 eV": 8.0}, "colour_CIELAB": {"L*": 81, "a*": -1, "b*": 0, "C*": 1}, "sunlight_absorbed_by_an_opaque_piece_percent": 43, "daylight_through_a_10_nm_film_percent": 15, "width_of_hyperbolic_range_eV": 0.0, "absorption_of_a_small_sphere_in_water_um2_per_um3": {"400 to 700 nm": 12, "700 to 1350 nm": 3.0}, "mean_interband_ε2_from_800_to_2500_nm": 29}, "structure": {"cell": {"a": 7.261, "c": 3.106}, "sites": [["Ti", "3f", 0.3876, 0, 0], ["Co", "1a", 0, 0, 0], ["Co", "2d", "1/3", "2/3", 0.5], ["In", "3g", 0.7197, 0, 0.5]], "relaxed_in": "r²SCAN", "starting_structure": "a guess, made by putting other elements into a known structure and scaling its cell"}, "ground_state": {"method": "r²SCAN", "program": "dft", "energy_above_hull_meV_per_atom": 161, "magnetic_order": "ferrimagnetic", "kind_of_order_is_decided_in_this_method": false}, "notes_on_the_results": {"notes": ["The free electrons' plasma energy is 1.78 eV (1.4 across c and 2.4 along c). The plasmon is given for light polarised along c, where the crystal conducts best. That polarisation's ε₁ first rises through zero at 0.57 eV, but with an ε₂ of 27 that is too damped to count as a plasmon. The lowest zero that is sharp, or has little loss, is the plasmon at 13.66 eV.", "Up to 8 eV, the mean ε₂ of the transitions between bands has local peaks of 37 at 1.5 eV and 8.5 at 6.2 eV. For light polarised along c, the ε₂ of the transitions between bands is already over 1 at 0.3 eV, the lowest energy that is looked at, so no onset is given. A clear window, in which it stays under 1 just above the plasmon, is looked for only where the plasmon lies under 5 eV.", "At 633 nm, depending on the polarisation, it reflects 61% across c and 54% along c, a contrast of 7 points.", "The absorption of a small sphere of it in water has no strong, clear peak between 0.5 and 5 eV, but rises to 61 μm² per μm³ by 5 eV. The sphere's plasmon needs ε₁ near −3.5 and a small ε₂.", "From 5.44 eV to 6.16 eV, ε₁ is negative for one polarisation and positive for another, and that is the widest of several such stretches. But to count as hyperbolic it has to be larger in size than ε₂ in both, and no such range is 0.05 eV wide. Within that stretch it comes nearest at 5.89 eV, where ε is 1.2 + 8.4i across c and −1.1 + 8.0i along c.", "The remaining notes are on the crystal's structure and ground state.", "The magnetic order is undecided, since most of the net moment is that of Co spins, alone or in chains or layers, on which the other spins' couplings largely cancel, and no order was obtained that differs only in that these alternate."]}, "run_times": {"this_property": ["r²SCAN single point with independent-particle optics (9 atoms, 784 k-points, 139 bands, k·p interpolation between the k-points, spin-polarised): 68 s on 16 vCPUs (AMD EPYC)."]}}